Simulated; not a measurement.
{"formula": "Sr8Mn3N8", "space_group": "C2/m", "property": "plasma frequency and Fermi velocity", "method": {"name": "r²SCAN", "program": "The DFT code and BoltzTraP2 26.3.1", "known_error": "In our tests on 28 metals, its plasma frequencies missed the measured ones by 13% in the median and were mostly too high, most of all in the magnets Fe and FeSn, at 1.7 and 2.6 times the measured."}, "notes": ["BoltzTraP2 interpolated the bands from 432 irreducible k-points. The sums over the Fermi surface are at 300 K, without spin–orbit coupling. The plasma frequency is Drude's, unscreened. All electrons are taken to have one mean free path λ, which isn't calculated. Correlations that make electrons heavier are left out.", "These are the figures of the magnetic order that is given, and can change much with that order.", "The remaining notes are on the crystal's structure and ground state.", "r²SCAN can give a metal moments that are too large, or that the real one lacks, and can choose the wrong order."], "caution": "Some of these results are doubtful; see the notes after them.", "structure": {"cell": {"a": 18.904, "b": 5.316, "c": 7.574, "beta": 106.82}, "sites": [["Sr", "4i", 0.0952, 0, 0.4716], ["Sr", "4i", 0.1686, 0, 0.9636], ["Sr", "4i", 0.3017, 0, 0.6926], ["Sr", "4i", 0.4707, 0, 0.2491], ["Mn", "2a", 0, 0, 0], ["Mn", "4i", 0.3118, 0, 0.2937], ["N", "4i", 0.0268, 0, 0.7784], ["N", "4i", 0.2253, 0, 0.3278], ["N", "4i", 0.3222, 0, 0.0768], ["N", "4i", 0.3918, 0, 0.4872]], "relaxed_in": "r²SCAN", "starting_structure": "a calculated one from the Materials Project"}, "values": {"plasma_frequency_eV": 0.97, "rms_fermi_velocity_1e5_m_per_s": 1.72, "resistivity_times_mean_free_path_1e-16_ohm_m2": 95.5, "lowest_plasma_frequency_eV": 0.16, "highest_plasma_frequency_eV": 1.66, "resistivity_times_mean_free_path_along_best_axis_1e-16_ohm_m2": 33.5, "resistivity_times_mean_free_path_along_worst_axis_1e-16_ohm_m2": null, "spin_polarisation_of_current_percent": -99}, "ground_state": {"method": "r²SCAN", "program": "dft", "energy_above_hull_meV_per_atom": 17, "magnetic_order": "ferrimagnetic"}, "notes_on_the_results": {"notes": ["The plasma frequency is 1.66 eV along b, 0.25 at 3° from a and 0.16 at 3° from the normal to the ab plane, with a root mean square of 0.97.", "The resistivity times λ is 33.5 × 10⁻¹⁶ Ω m² along b, 863 at 2° from a and 2300 at 2° from the normal to the ab plane, with a harmonic mean of 95.5. A product of over 999 isn't given as a value, since it is only rough, and the k-mesh's noise can make it far too low.", "The mean plasma frequency is 0.08 eV for the majority spin and 0.97 eV for the minority spin, which add in squares. In these sums the two spins have 0.01 and 0.23 states per eV and atom, with root-mean-square velocities of 0.94 and 1.73 × 10⁵ m/s. With one relaxation time, the current's spin polarisation is 99%, in favour of the minority spin.", "A plasma frequency under 0.2 eV may be mostly the k-mesh's noise.", "Its free electrons move almost only along one direction. Such a metal often opens a gap by a Peierls distortion, which needs a larger cell or less symmetry than the relaxation allows.", "In this method it has few carriers, whose number rests on a slight overlap of the bands, so these figures are only rough.", "The remaining notes are on the crystal's structure and ground state.", "Without a U, r²SCAN may turn an insulating nitride with moments into a metal: in our tests HSE06 opened a gap of over 0.3 eV in 12 of 40 such metals."]}, "run_times": {"this_property": ["r²SCAN single point with band energies, 5 runs (19 atoms, 240 k-points, spin-polarised): from 41 s (bands at 58 k-points) to 80 s (bands at 320 k-points) on 16 vCPUs (AMD EPYC), summing to 5.2 min.", "BoltzTraP2, band interpolation and Boltzmann transport, 3 runs (19 atoms, 9 bands): from 2 s (58 irreducible k-points) to 3 s (432 irreducible k-points) on 4 vCPUs (Intel Xeon), summing to 7 s.", "Together these used 83 vCPU-minutes."]}}